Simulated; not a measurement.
{"formula": "BaSrMnWO6", "space_group": "F-43m", "property": "refractive index and optical absorption", "method": {"name": "r²SCAN+U by independent particles, moved to HSE06's gap, without excitons, local fields, phonons or spin–orbit coupling", "program": "dft", "known_error": "We have no test on magnets, and in our tests on 54 other crystals with direct gaps over 1.2 eV, it missed the refractive index measured below the gap by 3% on average."}, "notes": ["In a magnet one shift for all transitions is crude, and those within an ion's own shell, which colour many such crystals, are missing. If p, d or f levels of W form a band edge, spin–orbit coupling mixes them, which can brighten a weak or forbidden transition, though not one that parity forbids, and can shrink the spread between polarisations.", "The onsets share the error of HSE06's gap. In our tests on 44 magnetic insulators of 3d metals, HSE06 missed the measured gap, mostly an edge of absorption, by 0.7 eV on average, and was usually too wide.", "The remaining notes are on the crystal's structure and ground state.", "In our tests on oxides of divalent Mn or Ni, the gap in r²SCAN with a U was mostly too narrow, by up to 1.8 eV.", "r²SCAN+U can choose the wrong magnetic order, or give one to a crystal that really has none."], "caution": "Some of these results are doubtful; see the notes after them.", "structure": {"cell": {"a": 8.142}, "sites": [["Ba", "4a", 0, 0, 0], ["Sr", "4b", 0.5, 0.5, 0.5], ["Mn", "4c", 0.25, 0.25, 0.25], ["W", "4d", 0.75, 0.75, 0.75], ["O", "24g", 0.5141, 0.25, 0.25]], "relaxed_in": "r²SCAN+U (U = 1.7 eV on Mn and 3 eV on W)", "starting_structure": "a calculated one from the Materials Project"}, "values": {"refractive_index_at_long_wavelengths": 2.11, "electronic_permittivity": 4.47, "refractive_index_at_589_nm": 2.18, "abbe_number": 22, "onset_of_direct_absorption_at_1_per_μm_eV": 3.22, "onset_above_band_gap_eV": 0.19, "onset_of_direct_absorption_at_10_per_μm_eV": 4.65, "direct_absorption_at_589_nm_per_μm": 0, "efficiency_of_an_ideal_solar_cell_0.5_μm_thick_by_direct_absorption_percent": 2.5}, "ground_state": {"method": "r²SCAN+U", "program": "dft", "energy_above_hull_meV_per_atom": 19, "magnetic_order": "antiferromagnetic"}, "notes_on_the_results": {"notes": ["Every transition is moved up by 0.85 eV, which makes the least direct gap 3.03 eV, as in HSE06. That is also its band gap.", "The transition across r²SCAN+U's least direct gap is forbidden or nearly so: its Kane energy 2|p|²/m is under 0.01 eV. The first transition at that point whose mean Kane energy is 1 eV or more lies 2.23 eV higher.", "Some polarisation reaches 1 per μm at 3.21 eV, and at 3.30 eV all of them do, a spread of 0.09 eV.", "Up to 10 eV, the mean ε₂, smoothed, has peaks of 0.55 at 3.6 eV, 3.1 at 4.8 eV, 8.4 at 6.0 eV and 5.3 at 9.3 eV.", "Sunlight (AM1.5G) offers 1.7 mA/cm² above the band gap of 3.03 eV, of which a film 500 nm thick on a mirror, with no reflection at its front, absorbs 1.0. With only the radiative loss of a perfect absorber with that gap, a film's efficiency would be 2.5%.", "The order of its spins splits polarisations that the given structure makes alike, so the spread of the onsets is unsure, and the birefringence may owe something to that order."]}, "run_times": {"this_property": ["HSE06 single point (20 atoms, 32 k-points, spin-polarised): 78 s on 16 vCPUs (AMD EPYC).", "r²SCAN+U single point with independent-particle optics, 2 runs (20 atoms, 256 k-points, spin-polarised): 58 s (1 k-point for the optics, 69 empty bands) and 23 min (99 empty bands) on 16 vCPUs (AMD EPYC).", "Together these used 6.7 vCPU-hours."]}}